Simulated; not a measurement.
{"material": "amorphous Ta₇₃Si₂₇ oxide", "nominal_atomic_percent": {"O": 70.28, "Si": 8.02, "Ta": 21.69}, "how_its_cells_were_made": "The learned potential PET-MAD-S 1.6 cooled 6 melts of about 101 atoms (starting temperature 4300 to 4500 K) at 96 to 99 K/ps, with its pressure corrected to DFT's, to 45% of their starting temperature, and then to 300 K in a few ps. VASP, in r²SCAN+rVV10 without spin, then relaxed each glass's atoms and volume at 0 K. Springs kept the hot anions from pairing. So fast a quench leaves more disorder than a real glass has, and the composition may really crystallise or unmix.", "cell": "Number 4 of 6. One cell's values scatter about the glass's.", "atoms_in_the_cell": {"O": 71, "Si": 8, "Ta": 22}, "structure": {"method": "A learned potential's quench, last relaxed in r²SCAN+rVV10 by our DFT code.", "cubic_cell_side_angstrom": 11.3, "positions_angstrom": {"O": [[0.41, 3.22, 3.9], [8.4, 11.04, 3.0], [6.69, 4.83, 2.33], [9.73, 9.04, 8.35], [2.27, 6.76, 5.7], [5.92, 9.13, 5.51], [8.26, 7.46, 5.97], [5.08, 9.85, 7.94], [11.1, 0.32, 2.51], [4.99, 0.37, 10.01], [1.36, 2.44, 8.8], [5.31, 2.32, 2.74], [5.94, 3.7, 9.45], [7.97, 3.17, 7.75], [7.49, 0.46, 9.95], [4.37, 0.65, 6.14], [0.55, 10.13, 4.52], [11.17, 7.33, 4.55], [6.52, 7.8, 7.86], [7.17, 2.68, 0.26], [7.74, 7.63, 3.29], [7.86, 6.12, 9.45], [2.72, 11.21, 8.56], [5.1, 6.24, 10.02], [9.95, 8.98, 3.07], [2.23, 4.23, 7.07], [9.43, 5.59, 4.02], [9.51, 0.62, 5.39], [3.65, 7.62, 8.16], [7.09, 5.16, 6.48], [9.09, 3.06, 2.49], [3.3, 4.48, 9.35], [10.21, 7.1, 10.17], [9.53, 9.43, 5.38], [4.6, 5.57, 6.76], [3.04, 2.54, 4.37], [9.03, 3.14, 5.4], [0.98, 8.96, 9.6], [2.15, 7.67, 3.27], [3.84, 2.3, 8.16], [6.73, 1.37, 5.14], [9.13, 2.62, 9.93], [7.6, 10.16, 7.11], [0.59, 8.5, 6.88], [0.11, 9.13, 0.92], [8.97, 0.82, 7.79], [7.08, 6.86, 0.81], [1.86, 7.09, 0.54], [5.22, 8.51, 2.83], [9.72, 7.11, 1.38], [6.24, 9.29, 10.22], [2.19, 10.65, 0.85], [0.0, 11.19, 7.49], [6.36, 1.34, 7.81], [3.08, 9.3, 5.07], [4.59, 4.11, 0.31], [4.7, 0.05, 3.64], [9.02, 0.86, 0.8], [4.37, 6.35, 1.85], [8.8, 9.56, 0.81], [5.72, 6.09, 4.37], [2.05, 2.0, 2.09], [0.45, 0.34, 10.57], [9.87, 6.35, 7.62], [6.59, 10.98, 0.92], [11.25, 2.46, 0.61], [1.27, 6.38, 8.47], [2.22, 4.59, 2.71], [3.64, 8.71, 10.67], [9.13, 4.65, 0.35], [5.37, 3.57, 5.25]], "Si": [[5.66, 5.1, 5.65], [6.32, 9.23, 7.07], [6.29, 10.88, 10.6], [4.77, 4.64, 10.06], [8.14, 10.94, 1.41], [2.64, 3.34, 8.33], [1.96, 3.09, 3.32], [9.99, 8.68, 1.47]], "Ta": [[9.51, 10.38, 7.12], [4.57, 0.55, 8.05], [1.27, 8.47, 5.15], [4.9, 8.06, 9.48], [9.89, 3.81, 3.95], [4.67, 9.62, 4.21], [10.08, 10.79, 4.0], [5.94, 3.44, 1.44], [6.2, 6.79, 2.58], [2.57, 6.36, 2.12], [4.87, 1.8, 4.63], [7.32, 2.3, 9.36], [11.12, 7.55, 8.56], [9.27, 7.54, 4.41], [9.42, 2.67, 0.49], [2.81, 6.09, 7.27], [0.95, 0.8, 1.17], [1.05, 0.57, 8.84], [8.71, 6.35, 11.2], [8.03, 1.8, 6.44], [7.98, 6.4, 7.56], [1.77, 8.96, 11.25]]}}, "density": {"method": "The volume that VASP's r²SCAN+rVV10 gave after the learned potential's quench.", "known_error": "It was 4% from the measured density (root mean square) in 45 oxide glasses and dense films.", "g_per_cm3": 6.15}, "thermal_conductivity": {"method": "Calculated by the harmonic theory of Allen and Feldman, in r²SCAN+rVV10 without spin, by our plane-wave PAW DFT code. That relaxed the cell's atoms again at its volume, to 0.003 eV/Å, and found its force constants by perturbation theory, at 500 eV and Γ. They were interpolated to 4×4×4 wavevectors, with the long-ranged forces of the Born charges. A mode's diffusivity sums its couplings to the others by the heat flux, and we gave that sum's delta function a Gaussian's standard deviation of 1.2 meV, which is four spacings of the lower half of the modes. The modes have Bose–Einstein statistics, and the structure is frozen at every temperature. Anharmonicity, the long free paths of sound waves, any electrons' heat and a film's interfaces are left out.", "known_error": "It usually reads low, and it failed its check on films. For about 55 bulk oxide glasses at room temperature, it gave a median 0.8 of the measured value, and 0.65 to 1.1 for eight in ten. About a quarter of those were measured as diffusivities, which we multiplied by our own heat capacities. For 19 oxide and nitride films the median was 0.8 too, but that range was 0.5 to 1.6, and it predicted the changes between one laboratory's films no better than assuming none. In–Zn and In–Ga–Zn oxides read 0.45 to 0.75, and no oxide of Hf or Zr could be checked. Other temperatures are nearly unchecked, and the cold values can be much lower still, as Si₃N₄'s was at 100 K.", "at_300_k_w_per_m_k": 0.623, "along_x_y_and_z_at_300_k_w_per_m_k": [0.621, 0.65, 0.598], "by_temperature_w_per_m_k": {"100 K": 0.341, "150 K": 0.447, "200 K": 0.521, "250 K": 0.578, "300 K": 0.623, "400 K": 0.686, "500 K": 0.726, "600 K": 0.752}}, "dielectric_response": {"method": "Perturbation theory in r²SCAN+rVV10 by our DFT code, on a shifted 2×2×2 mesh, with the ions' part from the harmonic modes at Γ. One soft mode can dominate that part in a cell.", "known_error": "These weren't themselves checked against measurements. In 356 oxide cells both constants were a median 2% above those of a method in VASP, whose static constant erred by about 25% against measured oxides. That one was 1.6 to 1.8 times too high for five of nine films with much La or Zr, and only 0.4 to 0.6 of the four highest measured constants, those of Nb₂O₅, SrTa₂O₆, LaLuO₃ and a bismuth borate.", "electronic_dielectric_constant": 3.69, "static_dielectric_constant": 12.8, "mean_born_charges_e": {"O": -2.29, "Si": 3.9, "Ta": 5.98}}, "run_times": ["r²SCAN+rVV10 relaxation, perturbation theory with a field and Allen–Feldman sums in our DFT code (101 atoms): 593 s on 16 vCPUs (AMD EPYC)."]}